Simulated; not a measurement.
{"formula": "NaBrO3", "space_group": "P2_13", "property": "the elastic constants, and the bulk, shear and Young's moduli", "method": {"name": "small strains, starting from the crystal as relaxed in PBE+D3", "program": "our DFT code", "run_in": "PBE+D3", "as_run": ["Our DFT code strained the relaxed crystal, in PBE+D3."], "in_general": "The cell is strained slightly along each independent direction, its atoms are relaxed, and the elastic constants are read from the stresses, in the ground state's own method and magnetic order. The moduli are Hill's means for a dense polycrystal at 0 K. They say how a perfect crystal gives at first, and nothing of when it yields or breaks. Our DFT code, VASP or ABINIT gives the forces and stresses, and our own scripts fit the constants to them. Outside our DFT code they also relax the atoms, and they correct VASP's stress for its cutoff."}, "notes": ["Our DFT code strained the relaxed crystal, in PBE+D3."], "values": {"bulk_modulus_in_GPa": 30, "shear_modulus_in_GPa": 18, "Young's_modulus_in_GPa": 45}, "structure": {"cell": {"a": 6.707}, "sites": [["Na", "4a", 0.077, 0.077, 0.077], ["Br", "4a", 0.4046, 0.4046, 0.4046], ["O", "12b", 0.0069, 0.2156, 0.4002]], "relaxed_in": "PBE+D3", "starting_structure": "a measured one from the Crystallography Open Database"}, "notes_on_the_results": {"notes": ["Elastic constants in GPa (atoms relaxed under strains of about 1%): C₁₁ = 58.7, C₁₂ = 16.4, C₄₄ = 16.2.", "A polycrystal, by Hill's mean: bulk modulus 30.5 GPa, shear modulus 18.0 GPa, Young's modulus 45.2 GPa, Poisson's ratio 0.25."]}, "run_times": {"this_calculation": ["Our DFT code, PBE+D3 relaxation in a fixed cell for the elastic constants, 2 runs (20 atoms, 54 k-points): 23 s (7 steps) and 41 s (6 steps) on 16 vCPUs (AMD EPYC).", "Our DFT code, PBE+D3 relaxation in a fixed cell for the elastic constants (20 atoms, 54 k-points, 1 step): 12 s on 4 vCPUs (AMD EPYC).", "Together these used 18 vCPU-minutes."]}}